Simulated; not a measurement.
{"formula": "GaAl3P4", "space_group": "P-43m", "property": "point defect", "of": {"defect": "Al vacancy"}, "method": {"name": "HSE06 supercell at one k-point, with the atoms relaxed from where r²SCAN left them after a search in PBEsol, and corrected for its size, with r²SCAN's changes of energy in a larger supercell of 96 atoms", "program": "VASP 6.6.1, with our DFT code for the band gap and the permittivities, and pydefect 0.10.1 for the correction", "known_error": "This sort of defect wasn't checked systematically, but donors' levels deeper than 0.1 eV were 0.3 eV from measured ones on average, and anion vacancies' 0.5 eV; it binds localised holes less deeply than our study in r²SCAN, by up to 2 eV in the widest gaps; those tests had no larger supercell and no relaxation in the hybrid."}, "notes": ["VASP then relaxed the perfect cell and eight of the defect's structures in HSE06, on the same lattice. The perfect cell's atoms hardly moved. The valence-band top is the perfect cell's highest level, moved by r²SCAN's step from its k-point to the true top, and the gap of 2.3 eV is HSE06's by our DFT code.", "At a charge of −1 or above, the vacancy's holes can bond the anions around it in many ways. So further starting structures brought those anions together, or moved one towards the empty site. The most promising new structures, if any, were also relaxed in r²SCAN, and count where it finds them clearly lower. A still lower one isn't ruled out.", "The remaining notes are on the crystal's structure and ground state.", "The gap in r²SCAN is typically 20 to 30% too narrow, by our tests."], "caution": "Some of these results are doubtful; see the notes after them.", "structure": {"cell": {"a": 5.474}, "sites": [["Ga", "1a", 0, 0, 0], ["Al", "3c", 0, 0.5, 0.5], ["P", "4e", 0.2502, 0.2502, 0.2502]], "relaxed_in": "r²SCAN", "starting_structure": "an ordered model of a disordered alloy, made by putting other elements into a structure from the Materials Project or the Crystallography Open Database and relaxing it with the learned potential PET-OMat"}, "values": {"host_band_gap_eV": 2.31, "stable_charges": [3, 1, -1, -2, -3], "transition_levels": [{"charges": "+3/+1", "above_valence_band_eV": 0.8, "below_conduction_band_eV": 1.52}, {"charges": "+1/-1", "above_valence_band_eV": 1.22, "below_conduction_band_eV": 1.09}, {"charges": "-1/-2", "above_valence_band_eV": 1.31, "below_conduction_band_eV": 1.0}, {"charges": "-2/-3", "above_valence_band_eV": 1.68, "below_conduction_band_eV": 0.63}], "capture_of_a_carrier": {"charge_before": -2, "captures": "hole", "zero_phonon_line_eV": 1.31, "relaxation_energy_eV": 0.25, "mean_phonon_energy_meV": 29, "huang_rhys_factor": null, "classical_barrier_to_nonradiative_capture_eV": null, "emission_peak_if_radiative_eV": 1.06, "emission_width_at_300_K_eV": 0.28}}, "ground_state": {"method": "r²SCAN", "program": "our DFT code", "energy_above_hull_meV_per_atom": 3, "magnetic_order": "none"}, "notes_on_the_results": {"notes": ["Charges from +3 to −3 were calculated, in a supercell of 48 atoms whose images lie 9.5 Å apart. There, at one mean-value k-point, away from Γ, VASP relaxed 34 defect structures with PBEsol, and then, with r²SCAN, the best at each charge that the defect held. A relaxation stops, often at its first step in the second functional, once it is predicted to gain under 4 meV more in the first or 8 meV in the second, and that gain is counted. One that runs out of steps may have up to 50 meV left. The size correction (after Kumagai and Oba) uses a static permittivity of 10.0.", "A hybrid can put a charge's structures and spins in another order than r²SCAN does, and tends to favour bonds between anions. So any other one that r²SCAN had relaxed was to be repeated too, if by r²SCAN's differences of energy it would come within 0.5 eV of being stable in HSE06, or within 0.8 eV where it has more such bonds than r²SCAN's choice. That added three relaxations, at a charge of 0 and −1. For the charge of 0, a state with three more such bonds and one unpaired electron lies 0.06 eV below the first one that HSE06 ran, and takes its place. r²SCAN had put it 0.28 eV above its own choice. These states were compared only in the first supercell.", "With r²SCAN, VASP also relaxed the states that are stable or nearly so in a larger supercell, of 96 atoms whose images lie 13.4 Å apart, and corrected them likewise. That changed their energies by −0.03 eV at +3, +0.05 eV at +2, +0.02 eV at +1, −0.04 eV at 0, −0.11 eV at −1, −0.04 eV at −2 and −0.04 eV at −3. HSE06 wasn't run in that cell, and its energies at those charges are given the same changes.", "As the Fermi level rises through the gap, the defect's charge goes from +3 to +1, then −1, then −2, then −3. (+3/+1) lies 0.80 eV above the valence-band top and 1.52 eV below the conduction-band bottom. It takes more than one electron at once (negative U), and there the charge +2 lies 0.14 eV higher. (+1/−1) lies 1.22 eV above the valence-band top and 1.09 eV below the conduction-band bottom. It takes more than one electron at once (negative U), and there the charge 0 lies 0.31 eV higher. (−1/−2) lies 1.31 eV above the valence-band top and 1.00 eV below the conduction-band bottom. (−2/−3) lies 1.68 eV above the valence-band top and 0.63 eV below the conduction-band bottom.", "Counting from the valence-band top, the study from r²SCAN's energies, in the same gap, has (+3/+1) at 0.76 eV; (+1/−1) at 1.06 eV; (−1/−2) unsettled at 1.36 eV; (−2/−3) at 1.75 eV. That study's energy at a charge of −2 isn't plain r²SCAN's, whose self-interaction tends to spread a carrier. The trapped hole's energy is taken from its orbital, as calculated in the same structure without that carrier.", "At a charge of −3, its 4 nearest P (at first 2.37 Å away) move about 0.15 Å inwards. At a charge of −2, with one unpaired electron and 69% of the atoms' spin on one P, its 4 nearest P (at first 2.37 Å away) move by up to 0.1 Å outwards and 0.2 Å inwards. At a charge of −1, with two unpaired electrons and 68% of the atoms' spin on two P, its 4 nearest P (at first 2.37 Å away) move by up to 0.1 Å outwards and 0.2 Å inwards. At a charge of +1, one P atom nearby moves 2.4 Å, into the empty site, and then has 3 P at 2.26 Å. At a charge of +3, one P atom nearby moves 2.3 Å, into the empty site, and then has 3 P at 2.25 Å.", "The defect's own relaxation in HSE06 gained 0.01 eV at +3, 0.00 eV at +2, 0.00 eV at +1, 0.02 eV at 0, 0.06 eV at −1, 0.10 eV at −2 and 0.01 eV at −3. With self-interaction taken out, the study in r²SCAN traps a hole 1.75 eV from the valence-band top, at a charge of −2. Methods can differ by half an eV or more on such a carrier, even on one structure.", "At a charge of −2 the defect can capture a hole from the valence-band top, which frees 1.31 eV. The atoms then move, by 4.2 amu^½ Å in mass-weighted distance, and give 0.25 eV to phonons, so the emission peaks at 1.06 eV. Of that relaxation, 0.02 eV is the correction for the cell's size, mostly for the ions' polarisation beyond it. The motion and its forces are only those within the cell. By the forces that set off that motion, the phonons' mean energy is 29 meV. That makes the band 0.20 eV wide at half its height in the cold, and 0.28 eV at 300 K. The classical barrier to capture and the Huang–Rhys factor are too sensitive to the small forces that were left on the initial structure to be given. Any error in HSE06's gap passes into these energies. Stiff modes rule the phonons' mean energy, so a Huang–Rhys factor made from it would be a lower bound. In our one test, HSE06 put the emission of C in GaN 0.6 eV too low.", "Each charge's spin was chosen at a k-point that splits degenerate levels, and in PBEsol unless another came close there, so a higher one may be the true one. At a charge of +1 and +3 it has in effect become P on Al's site beside a vacancy of P. No barrier to that change was calculated, so a plain vacancy may persist, with other levels. Only the nearest neighbours are listed, so longer bonds may be left out."]}, "run_times": {"this_property": ["Our DFT code, r²SCAN single point (8 atoms, 54 k-points): 3 s on 4 vCPUs (AMD EPYC 9R45).", "Our DFT code, HSE06 single point with band energies (8 atoms, 54 k-points, bands at 1 k-point): 11 s on 16 vCPUs (AMD EPYC).", "Our DFT code, r²SCAN single point with band energies (8 atoms, 108 k-points, bands at 4 k-points): 4 s on 4 vCPUs (AMD EPYC).", "Our DFT code, r²SCAN DFPT Γ-point phonons, permittivity and Born charges with their ground state (8 atoms, 5×5×5 k-mesh, further k-points of its own for the field's response): 39 s on 4 vCPUs (Intel Xeon 6975P-C).", "pydefect, finite-size charge corrections, 57 runs: 2 to 3 s each on 4 vCPUs, summing to 2.2 min.", "Its runs, timed or not, include those on the perfect crystal, and the semilocal search for the defect's structures."]}}